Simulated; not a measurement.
{"formula": "Na2MnP5O15", "space_group": "P2_1/m", "property": "infrared spectrum", "method": {"name": "r²SCAN+U (U = 1.7 eV on Mn), from the harmonic vibrations at Γ and the Born charges, with those charges from Berry phases, and with the electronic permittivity in HSE06", "program": "dft", "known_error": "In our tests of r²SCAN on 200 measured infrared and Raman lines of 41 crystals, half of the frequencies were within 1.6% and nine in ten within 7%, soft ones worst, but no intensity was compared with a measurement; none of those tests was on a magnet."}, "notes": ["In our tests HSE06's electronic permittivity was 5% below the measured one in MnO, and 7 to 25% below PBEsol+U's in four oxides.", "By symmetry, the optical modes are 35Ag + 31Bg, seen in Raman spectra alone; and 33Au + 36Bu, seen in infrared spectra alone.", "Only a few kinds of bond are examined in naming a mode's motion, so it may also stretch others.", "The lines are at their harmonic, transverse frequencies. Stability away from Γ wasn't calculated. Intensities are areas, averaged over directions and for a mole of the formula as it's written. A relative one has the largest as 100, and is null where symmetry forbids the line. Brackets give the direction of the field that is absorbed. Only the main shares of the kinetic energy are given.", "The remaining notes are on the crystal's structure and ground state.", "In our tests on oxides, the gap in r²SCAN with a U missed measured ones by 0.5 eV on average, and was about as often too wide as too narrow.", "r²SCAN+U can choose the wrong magnetic order, or give one to a crystal that really has none."], "values": {"infrared_active_lines": 69, "strongest_line_cm-1": 986, "its_intensity_km_per_mol": 3267, "total_intensity_km_per_mol": 16737, "highest_polar_longitudinal_frequency_cm-1": 1342, "lines": [{"frequency_cm-1": 29, "symmetry": "Au (∥ b)", "relative_intensity": 0, "raman_active": false, "kinetic_energy": "O 57%, P 20%, Mn 16%"}, {"frequency_cm-1": 57, "symmetry": "Au (∥ b)", "relative_intensity": 0, "raman_active": false, "kinetic_energy": "O 56%, P 21%"}, {"frequency_cm-1": 58, "symmetry": "Bu (⊥ b)", "relative_intensity": 0, "raman_active": false, "kinetic_energy": "O 52%, Na 27%, P 17%"}, {"frequency_cm-1": 67, "symmetry": "Ag", "relative_intensity": null, "raman_active": true, "kinetic_energy": "O 50%, Na 33%, P 18%"}, {"frequency_cm-1": 77, "symmetry": "Bg", "relative_intensity": null, "raman_active": true, "kinetic_energy": "O 85%", "motion": "bends P₅O₁₅ groups"}, {"frequency_cm-1": 93, "symmetry": "Au (∥ b)", "relative_intensity": 0, "raman_active": false, "kinetic_energy": "O 49%, Na 31%"}, {"frequency_cm-1": 96, "symmetry": "Bg", "relative_intensity": null, "raman_active": true, "kinetic_energy": "Na 46%, O 34%, P 20%"}, {"frequency_cm-1": 98, "symmetry": "Ag", "relative_intensity": null, "raman_active": true, "kinetic_energy": "O 61%, P 30%", "motion": "shifts P₅O₁₅ groups"}, {"frequency_cm-1": 100, "symmetry": "Bu (⊥ b)", "relative_intensity": 0, "raman_active": false, "kinetic_energy": "O 85%", "motion": "bends P₅O₁₅ groups"}, {"frequency_cm-1": 111, "symmetry": "Ag", "relative_intensity": null, "raman_active": true, "kinetic_energy": "O 68%, P 26%"}, {"frequency_cm-1": 119, "symmetry": "Ag", "relative_intensity": null, "raman_active": true, "kinetic_energy": "O 72%, P 25%", "motion": "bends P₅O₁₅ groups"}, {"frequency_cm-1": 119, "symmetry": "Bu (⊥ b)", "relative_intensity": 0, "raman_active": false, "kinetic_energy": "O 68%", "motion": "bends P₅O₁₅ groups"}, {"frequency_cm-1": 121, "symmetry": "Au (∥ b)", "relative_intensity": 0, "raman_active": false, "kinetic_energy": "Na 59%, O 27%"}, {"frequency_cm-1": 130, "symmetry": "Bg", "relative_intensity": null, "raman_active": true, "kinetic_energy": "Na 40%, O 39%, P 21%"}, {"frequency_cm-1": 139, "symmetry": "Bg", "relative_intensity": null, "raman_active": true, "kinetic_energy": "O 49%, Na 31%, P 20%"}, {"frequency_cm-1": 140, "symmetry": "Ag", "relative_intensity": null, "raman_active": true, "kinetic_energy": "O 76%, P 16%"}, {"frequency_cm-1": 142, "symmetry": "Bu (⊥ b)", "relative_intensity": 3, "raman_active": false, "kinetic_energy": "Na 62%, O 26%"}, {"frequency_cm-1": 148, "symmetry": "Bg", "relative_intensity": null, "raman_active": true, "kinetic_energy": "O 52%, P 34%", "motion": "turns P₅O₁₅ groups"}, {"frequency_cm-1": 151, "symmetry": "Ag", "relative_intensity": null, "raman_active": true, "kinetic_energy": "Na 60%, O 35%"}, {"frequency_cm-1": 151, "symmetry": "Au (∥ b)", "relative_intensity": 0, "raman_active": false, "kinetic_energy": "O 53%, Na 23%, P 16%", "motion": "bends P₅O₁₅ groups"}, {"frequency_cm-1": 156, "symmetry": "Bg", "relative_intensity": null, "raman_active": true, "kinetic_energy": "O 47%, Na 42%"}, {"frequency_cm-1": 156, "symmetry": "Bu (⊥ b)", "relative_intensity": 0, "raman_active": false, "kinetic_energy": "O 52%, Mn 27%", "motion": "bends P₅O₁₅ groups"}, {"frequency_cm-1": 170, "symmetry": "Au (∥ b)", "relative_intensity": 0, "raman_active": false, "kinetic_energy": "O 60%, Na 27%", "motion": "bends P₅O₁₅ groups"}, {"frequency_cm-1": 173, "symmetry": "Bu (⊥ b)", "relative_intensity": 2, "raman_active": false, "kinetic_energy": "Na 50%, O 41%"}, {"frequency_cm-1": 182, "symmetry": "Au (∥ b)", "relative_intensity": 1, "raman_active": false, "kinetic_energy": "Na 42%, O 31%, Mn 20%"}, {"frequency_cm-1": 183, "symmetry": "Au (∥ b)", "relative_intensity": 0, "raman_active": false, "kinetic_energy": "Na 48%, O 43%"}, {"frequency_cm-1": 184, "symmetry": "Ag", "relative_intensity": null, "raman_active": true, "kinetic_energy": "O 59%, Na 27%", "motion": "bends P₅O₁₅ groups"}, {"frequency_cm-1": 188, "symmetry": "Bg", "relative_intensity": null, "raman_active": true, "kinetic_energy": "O 59%, Na 31%", "motion": "bends P₅O₁₅ groups"}, {"frequency_cm-1": 190, "symmetry": "Ag", "relative_intensity": null, "raman_active": true, "kinetic_energy": "Na 70%, O 22%"}, {"frequency_cm-1": 193, "symmetry": "Bu (⊥ b)", "relative_intensity": 0, "raman_active": false, "kinetic_energy": "O 68%, Na 18%", "motion": "bends P₅O₁₅ groups"}, {"frequency_cm-1": 194, "symmetry": "Au (∥ b)", "relative_intensity": 0, "raman_active": false, "kinetic_energy": "O 72%", "motion": "bends P₅O₁₅ groups"}, {"frequency_cm-1": 196, "symmetry": "Bg", "relative_intensity": null, "raman_active": true, "kinetic_energy": "O 51%, Na 38%"}, {"frequency_cm-1": 198, "symmetry": "Bu (⊥ b)", "relative_intensity": 1, "raman_active": false, "kinetic_energy": "O 49%, Na 22%, Mn 20%", "motion": "bends P₅O₁₅ groups"}, {"frequency_cm-1": 198, "symmetry": "Ag", "relative_intensity": null, "raman_active": true, "kinetic_energy": "Na 55%, O 36%"}, {"frequency_cm-1": 212, "symmetry": "Bg", "relative_intensity": null, "raman_active": true, "kinetic_energy": "O 46%, Na 44%"}, {"frequency_cm-1": 212, "symmetry": "Bu (⊥ b)", "relative_intensity": 5, "raman_active": false, "kinetic_energy": "Na 68%, O 20%"}, {"frequency_cm-1": 218, "symmetry": "Au (∥ b)", "relative_intensity": 1, "raman_active": false, "kinetic_energy": "O 55%, Na 20%, Mn 16%", "motion": "bends P₅O₁₅ groups"}, {"frequency_cm-1": 221, "symmetry": "Bg", "relative_intensity": null, "raman_active": true, "kinetic_energy": "O 80%, P 18%", "motion": "bends P₅O₁₅ groups"}, {"frequency_cm-1": 226, "symmetry": "Ag", "relative_intensity": null, "raman_active": true, "kinetic_energy": "O 59%, P 22%, Na 19%", "motion": "bends P₅O₁₅ groups"}, {"frequency_cm-1": 226, "symmetry": "Bu (⊥ b)", "relative_intensity": 3, "raman_active": false, "kinetic_energy": "Mn 49%, O 41%"}, {"frequency_cm-1": 229, "symmetry": "Au (∥ b)", "relative_intensity": 0, "raman_active": false, "kinetic_energy": "Mn 43%, O 36%"}, {"frequency_cm-1": 239, "symmetry": "Ag", "relative_intensity": null, "raman_active": true, "kinetic_energy": "O 92%", "motion": "bends P₅O₁₅ groups"}, {"frequency_cm-1": 245, "symmetry": "Bu (⊥ b)", "relative_intensity": 0, "raman_active": false, "kinetic_energy": "O 60%, P 24%", "motion": "bends P₅O₁₅ groups"}, {"frequency_cm-1": 250, "symmetry": "Ag", "relative_intensity": null, "raman_active": true, "kinetic_energy": "O 87%", "motion": "bends P₅O₁₅ groups"}, {"frequency_cm-1": 263, "symmetry": "Bg", "relative_intensity": null, "raman_active": true, "kinetic_energy": "O 86%", "motion": "bends P₅O₁₅ groups"}, {"frequency_cm-1": 268, "symmetry": "Au (∥ b)", "relative_intensity": 0, "raman_active": false, "kinetic_energy": "O 81%", "motion": "bends P₅O₁₅ groups"}, {"frequency_cm-1": 276, "symmetry": "Bg", "relative_intensity": null, "raman_active": true, "kinetic_energy": "O 79%, P 18%", "motion": "bends P₅O₁₅ groups"}, {"frequency_cm-1": 277, "symmetry": "Bu (⊥ b)", "relative_intensity": 1, "raman_active": false, "kinetic_energy": "O 75%, Mn 21%", "motion": "bends P₅O₁₅ groups"}, {"frequency_cm-1": 294, "symmetry": "Au (∥ b)", "relative_intensity": 2, "raman_active": false, "kinetic_energy": "O 69%, Mn 21%", "motion": "bends P₅O₁₅ groups"}, {"frequency_cm-1": 300, "symmetry": "Au (∥ b)", "relative_intensity": 0, "raman_active": false, "kinetic_energy": "O 53%, Mn 39%"}, {"frequency_cm-1": 307, "symmetry": "Bu (⊥ b)", "relative_intensity": 9, "raman_active": false, "kinetic_energy": "O 64%, Mn 33%", "motion": "bends P₅O₁₅ groups"}, {"frequency_cm-1": 313, "symmetry": "Ag", "relative_intensity": null, "raman_active": true, "kinetic_energy": "O 88%", "motion": "bends P₅O₁₅ groups"}, {"frequency_cm-1": 314, "symmetry": "Bu (⊥ b)", "relative_intensity": 1, "raman_active": false, "kinetic_energy": "O 81%, P 16%", "motion": "bends P₅O₁₅ groups"}, {"frequency_cm-1": 325, "symmetry": "Bg", "relative_intensity": null, "raman_active": true, "kinetic_energy": "O 87%", "motion": "bends P₅O₁₅ groups"}, {"frequency_cm-1": 328, "symmetry": "Ag", "relative_intensity": null, "raman_active": true, "kinetic_energy": "O 87%", "motion": "bends P₅O₁₅ groups"}, {"frequency_cm-1": 342, "symmetry": "Au (∥ b)", "relative_intensity": 1, "raman_active": false, "kinetic_energy": "O 78%", "motion": "bends P₅O₁₅ groups"}, {"frequency_cm-1": 344, "symmetry": "Bu (⊥ b)", "relative_intensity": 5, "raman_active": false, "kinetic_energy": "O 72%, Mn 15%", "motion": "bends P₅O₁₅ groups"}, {"frequency_cm-1": 349, "symmetry": "Bg", "relative_intensity": null, "raman_active": true, "kinetic_energy": "O 94%", "motion": "bends P₅O₁₅ groups"}, {"frequency_cm-1": 363, "symmetry": "Bu (⊥ b)", "relative_intensity": 0, "raman_active": false, "kinetic_energy": "O 89%", "motion": "bends P₅O₁₅ groups"}, {"frequency_cm-1": 364, "symmetry": "Au (∥ b)", "relative_intensity": 0, "raman_active": false, "kinetic_energy": "O 75%, P 18%", "motion": "bends P₅O₁₅ groups"}, {"frequency_cm-1": 367, "symmetry": "Ag", "relative_intensity": null, "raman_active": true, "kinetic_energy": "O 93%", "motion": "bends P₅O₁₅ groups"}, {"frequency_cm-1": 368, "symmetry": "Bg", "relative_intensity": null, "raman_active": true, "kinetic_energy": "O 91%", "motion": "bends P₅O₁₅ groups"}, {"frequency_cm-1": 369, "symmetry": "Au (∥ b)", "relative_intensity": 9, "raman_active": false, "kinetic_energy": "O 80%", "motion": "bends P₅O₁₅ groups"}, {"frequency_cm-1": 377, "symmetry": "Ag", "relative_intensity": null, "raman_active": true, "kinetic_energy": "O 87%", "motion": "bends P₅O₁₅ groups"}, {"frequency_cm-1": 380, "symmetry": "Bu (⊥ b)", "relative_intensity": 1, "raman_active": false, "kinetic_energy": "O 79%, P 15%", "motion": "bends P₅O₁₅ groups"}, {"frequency_cm-1": 404, "symmetry": "Ag", "relative_intensity": null, "raman_active": true, "kinetic_energy": "O 84%, P 16%", "motion": "bends P₅O₁₅ groups"}, {"frequency_cm-1": 414, "symmetry": "Bg", "relative_intensity": null, "raman_active": true, "kinetic_energy": "O 80%, P 20%", "motion": "bends P₅O₁₅ groups"}, {"frequency_cm-1": 415, "symmetry": "Bu (⊥ b)", "relative_intensity": 1, "raman_active": false, "kinetic_energy": "O 71%", "motion": "bends P₅O₁₅ groups"}, {"frequency_cm-1": 428, "symmetry": "Ag", "relative_intensity": null, "raman_active": true, "kinetic_energy": "O 89%", "motion": "bends P₅O₁₅ groups"}, {"frequency_cm-1": 431, "symmetry": "Au (∥ b)", "relative_intensity": 0, "raman_active": false, "kinetic_energy": "O 68%, P 23%", "motion": "bends P₅O₁₅ groups"}, {"frequency_cm-1": 435, "symmetry": "Bu (⊥ b)", "relative_intensity": 4, "raman_active": false, "kinetic_energy": "O 81%", "motion": "bends P₅O₁₅ groups"}, {"frequency_cm-1": 440, "symmetry": "Au (∥ b)", "relative_intensity": 0, "raman_active": false, "kinetic_energy": "O 58%, P 39%", "motion": "bends P₅O₁₅ groups"}, {"frequency_cm-1": 453, "symmetry": "Bg", "relative_intensity": null, "raman_active": true, "kinetic_energy": "O 62%, P 38%", "motion": "bends P₅O₁₅ groups"}, {"frequency_cm-1": 465, "symmetry": "Ag", "relative_intensity": null, "raman_active": true, "kinetic_energy": "O 81%, P 18%", "motion": "bends P₅O₁₅ groups"}, {"frequency_cm-1": 470, "symmetry": "Bg", "relative_intensity": null, "raman_active": true, "kinetic_energy": "O 89%", "motion": "bends P₅O₁₅ groups"}, {"frequency_cm-1": 478, "symmetry": "Au (∥ b)", "relative_intensity": 18, "raman_active": false, "kinetic_energy": "O 69%, P 31%", "motion": "bends P₅O₁₅ groups"}, {"frequency_cm-1": 480, "symmetry": "Bu (⊥ b)", "relative_intensity": 0, "raman_active": false, "kinetic_energy": "O 70%, P 22%", "motion": "bends P₅O₁₅ groups"}, {"frequency_cm-1": 496, "symmetry": "Ag", "relative_intensity": null, "raman_active": true, "kinetic_energy": "O 72%, P 27%", "motion": "bends P₅O₁₅ groups"}, {"frequency_cm-1": 497, "symmetry": "Bu (⊥ b)", "relative_intensity": 21, "raman_active": false, "kinetic_energy": "O 73%, P 26%", "motion": "bends P₅O₁₅ groups"}, {"frequency_cm-1": 499, "symmetry": "Ag", "relative_intensity": null, "raman_active": true, "kinetic_energy": "O 83%, P 17%", "motion": "bends P₅O₁₅ groups"}, {"frequency_cm-1": 503, "symmetry": "Bg", "relative_intensity": null, "raman_active": true, "kinetic_energy": "O 67%, P 33%", "motion": "bends P₅O₁₅ groups"}, {"frequency_cm-1": 517, "symmetry": "Bu (⊥ b)", "relative_intensity": 3, "raman_active": false, "kinetic_energy": "O 78%, P 20%", "motion": "bends P₅O₁₅ groups"}, {"frequency_cm-1": 520, "symmetry": "Au (∥ b)", "relative_intensity": 9, "raman_active": false, "kinetic_energy": "O 76%, P 20%", "motion": "bends P₅O₁₅ groups"}, {"frequency_cm-1": 535, "symmetry": "Bg", "relative_intensity": null, "raman_active": true, "kinetic_energy": "O 70%, P 30%", "motion": "bends P₅O₁₅ groups"}, {"frequency_cm-1": 538, "symmetry": "Au (∥ b)", "relative_intensity": 7, "raman_active": false, "kinetic_energy": "O 74%, P 15%", "motion": "bends P₅O₁₅ groups"}, {"frequency_cm-1": 539, "symmetry": "Ag", "relative_intensity": null, "raman_active": true, "kinetic_energy": "O 75%, P 24%", "motion": "bends P₅O₁₅ groups"}, {"frequency_cm-1": 547, "symmetry": "Bu (⊥ b)", "relative_intensity": 11, "raman_active": false, "kinetic_energy": "O 77%, P 17%", "motion": "bends P₅O₁₅ groups"}, {"frequency_cm-1": 565, "symmetry": "Bg", "relative_intensity": null, "raman_active": true, "kinetic_energy": "O 82%, P 17%", "motion": "bends P₅O₁₅ groups"}, {"frequency_cm-1": 568, "symmetry": "Ag", "relative_intensity": null, "raman_active": true, "kinetic_energy": "O 63%, P 37%", "motion": "bends P₅O₁₅ groups"}, {"frequency_cm-1": 571, "symmetry": "Au (∥ b)", "relative_intensity": 4, "raman_active": false, "kinetic_energy": "O 73%, P 16%", "motion": "bends P₅O₁₅ groups"}, {"frequency_cm-1": 586, "symmetry": "Bg", "relative_intensity": null, "raman_active": true, "kinetic_energy": "O 80%, P 19%", "motion": "bends P₅O₁₅ groups"}, {"frequency_cm-1": 592, "symmetry": "Au (∥ b)", "relative_intensity": 4, "raman_active": false, "kinetic_energy": "O 64%, P 26%", "motion": "bends P₅O₁₅ groups"}, {"frequency_cm-1": 599, "symmetry": "Ag", "relative_intensity": null, "raman_active": true, "kinetic_energy": "O 80%, P 20%", "motion": "bends P₅O₁₅ groups"}, {"frequency_cm-1": 600, "symmetry": "Bu (⊥ b)", "relative_intensity": 5, "raman_active": false, "kinetic_energy": "O 62%, P 29%", "motion": "bends P₅O₁₅ groups"}, {"frequency_cm-1": 625, "symmetry": "Bu (⊥ b)", "relative_intensity": 0, "raman_active": false, "kinetic_energy": "O 68%, P 21%", "motion": "bends P₅O₁₅ groups"}, {"frequency_cm-1": 685, "symmetry": "Bu (⊥ b)", "relative_intensity": 3, "raman_active": false, "kinetic_energy": "O 60%, P 39%", "motion": "stretches P–O symmetrically"}, {"frequency_cm-1": 691, "symmetry": "Ag", "relative_intensity": null, "raman_active": true, "kinetic_energy": "O 60%, P 40%", "motion": "stretches P–O symmetrically"}, {"frequency_cm-1": 691, "symmetry": "Bg", "relative_intensity": null, "raman_active": true, "kinetic_energy": "P 55%, O 45%", "motion": "stretches P–O"}, {"frequency_cm-1": 693, "symmetry": "Au (∥ b)", "relative_intensity": 0, "raman_active": false, "kinetic_energy": "P 53%, O 46%", "motion": "stretches P–O"}, {"frequency_cm-1": 704, "symmetry": "Ag", "relative_intensity": null, "raman_active": true, "kinetic_energy": "O 57%, P 43%", "motion": "stretches P–O"}, {"frequency_cm-1": 706, "symmetry": "Bu (⊥ b)", "relative_intensity": 6, "raman_active": false, "kinetic_energy": "O 57%, P 43%", "motion": "stretches P–O"}, {"frequency_cm-1": 749, "symmetry": "Au (∥ b)", "relative_intensity": 6, "raman_active": false, "kinetic_energy": "P 68%, O 32%", "motion": "stretches P–O"}, {"frequency_cm-1": 759, "symmetry": "Bg", "relative_intensity": null, "raman_active": true, "kinetic_energy": "P 69%, O 31%", "motion": "stretches P–O"}, {"frequency_cm-1": 786, "symmetry": "Bu (⊥ b)", "relative_intensity": 2, "raman_active": false, "kinetic_energy": "P 67%, O 33%", "motion": "stretches P–O"}, {"frequency_cm-1": 787, "symmetry": "Ag", "relative_intensity": null, "raman_active": true, "kinetic_energy": "P 69%, O 31%", "motion": "stretches P–O"}, {"frequency_cm-1": 908, "symmetry": "Au (∥ b)", "relative_intensity": 8, "raman_active": false, "kinetic_energy": "O 83%, P 16%", "motion": "stretches P–O antisymmetrically"}, {"frequency_cm-1": 910, "symmetry": "Bg", "relative_intensity": null, "raman_active": true, "kinetic_energy": "O 85%, P 15%", "motion": "stretches P–O antisymmetrically"}, {"frequency_cm-1": 986, "symmetry": "Au (∥ b)", "relative_intensity": 100, "raman_active": false, "kinetic_energy": "O 78%, P 21%", "motion": "stretches P–O"}, {"frequency_cm-1": 988, "symmetry": "Ag", "relative_intensity": null, "raman_active": true, "kinetic_energy": "O 78%, P 22%", "motion": "stretches P–O"}, {"frequency_cm-1": 997, "symmetry": "Bu (⊥ b)", "relative_intensity": 65, "raman_active": false, "kinetic_energy": "O 82%, P 17%", "motion": "stretches P–O"}, {"frequency_cm-1": 998, "symmetry": "Bg", "relative_intensity": null, "raman_active": true, "kinetic_energy": "O 69%, P 31%", "motion": "stretches P–O"}, {"frequency_cm-1": 1034, "symmetry": "Au (∥ b)", "relative_intensity": 4, "raman_active": false, "kinetic_energy": "O 72%, P 28%", "motion": "stretches P–O"}, {"frequency_cm-1": 1047, "symmetry": "Ag", "relative_intensity": null, "raman_active": true, "kinetic_energy": "O 74%, P 26%", "motion": "stretches P–O"}, {"frequency_cm-1": 1066, "symmetry": "Bg", "relative_intensity": null, "raman_active": true, "kinetic_energy": "O 91%", "motion": "stretches P–O"}, {"frequency_cm-1": 1067, "symmetry": "Bu (⊥ b)", "relative_intensity": 41, "raman_active": false, "kinetic_energy": "O 68%, P 32%", "motion": "stretches P–O"}, {"frequency_cm-1": 1075, "symmetry": "Bu (⊥ b)", "relative_intensity": 17, "raman_active": false, "kinetic_energy": "O 90%", "motion": "stretches P–O"}, {"frequency_cm-1": 1079, "symmetry": "Ag", "relative_intensity": null, "raman_active": true, "kinetic_energy": "O 91%", "motion": "stretches P–O"}, {"frequency_cm-1": 1083, "symmetry": "Au (∥ b)", "relative_intensity": 6, "raman_active": false, "kinetic_energy": "O 78%, P 21%", "motion": "stretches P–O"}, {"frequency_cm-1": 1112, "symmetry": "Au (∥ b)", "relative_intensity": 5, "raman_active": false, "kinetic_energy": "O 91%", "motion": "stretches P–O"}, {"frequency_cm-1": 1116, "symmetry": "Bg", "relative_intensity": null, "raman_active": true, "kinetic_energy": "O 86%", "motion": "stretches P–O"}, {"frequency_cm-1": 1127, "symmetry": "Bu (⊥ b)", "relative_intensity": 9, "raman_active": false, "kinetic_energy": "O 68%, P 31%", "motion": "stretches P–O"}, {"frequency_cm-1": 1137, "symmetry": "Ag", "relative_intensity": null, "raman_active": true, "kinetic_energy": "O 75%, P 25%", "motion": "stretches P–O"}, {"frequency_cm-1": 1146, "symmetry": "Bu (⊥ b)", "relative_intensity": 1, "raman_active": false, "kinetic_energy": "O 74%, P 26%", "motion": "stretches P–O"}, {"frequency_cm-1": 1161, "symmetry": "Bg", "relative_intensity": null, "raman_active": true, "kinetic_energy": "O 67%, P 33%", "motion": "stretches P–O"}, {"frequency_cm-1": 1164, "symmetry": "Ag", "relative_intensity": null, "raman_active": true, "kinetic_energy": "O 69%, P 31%", "motion": "stretches P–O"}, {"frequency_cm-1": 1186, "symmetry": "Au (∥ b)", "relative_intensity": 2, "raman_active": false, "kinetic_energy": "O 57%, P 43%", "motion": "stretches P–O antisymmetrically"}, {"frequency_cm-1": 1191, "symmetry": "Ag", "relative_intensity": null, "raman_active": true, "kinetic_energy": "O 56%, P 44%", "motion": "stretches P–O antisymmetrically"}, {"frequency_cm-1": 1195, "symmetry": "Bg", "relative_intensity": null, "raman_active": true, "kinetic_energy": "O 59%, P 41%", "motion": "stretches P–O"}, {"frequency_cm-1": 1195, "symmetry": "Bu (⊥ b)", "relative_intensity": 49, "raman_active": false, "kinetic_energy": "O 57%, P 43%", "motion": "stretches P–O antisymmetrically"}, {"frequency_cm-1": 1250, "symmetry": "Au (∥ b)", "relative_intensity": 2, "raman_active": false, "kinetic_energy": "O 58%, P 42%", "motion": "stretches P–O"}, {"frequency_cm-1": 1259, "symmetry": "Bu (⊥ b)", "relative_intensity": 27, "raman_active": false, "kinetic_energy": "O 59%, P 41%", "motion": "stretches P–O"}, {"frequency_cm-1": 1277, "symmetry": "Bg", "relative_intensity": null, "raman_active": true, "kinetic_energy": "O 57%, P 43%", "motion": "stretches P–O antisymmetrically"}, {"frequency_cm-1": 1279, "symmetry": "Ag", "relative_intensity": null, "raman_active": true, "kinetic_energy": "O 57%, P 43%", "motion": "stretches P–O antisymmetrically"}, {"frequency_cm-1": 1306, "symmetry": "Ag", "relative_intensity": null, "raman_active": true, "kinetic_energy": "O 53%, P 47%", "motion": "stretches P–O antisymmetrically"}, {"frequency_cm-1": 1306, "symmetry": "Bu (⊥ b)", "relative_intensity": 19, "raman_active": false, "kinetic_energy": "O 53%, P 47%", "motion": "stretches P–O antisymmetrically"}]}, "structure": {"cell": {"a": 5.205, "b": 13.519, "c": 8.769, "beta": 103.49}, "sites": [["Na", "4f", 0.4241, 0.1097, 0.3713], ["Mn", "2a", 0, 0, 0], ["P", "2e", 0.9553, 0.25, 0.4937], ["P", "4f", 0.1504, 0.0777, 0.6895], ["P", "4f", 0.4809, 0.6401, 0.0129], ["O", "2e", 0.215, 0.25, 0.4523], ["O", "2e", 0.4925, 0.25, 0.0418], ["O", "2e", 0.7039, 0.25, 0.3737], ["O", "4f", 0.0101, 0.0112, 0.7832], ["O", "4f", 0.0604, 0.6582, 0.388], ["O", "4f", 0.1936, 0.6225, 0.0087], ["O", "4f", 0.2843, 0.0296, 0.5787], ["O", "4f", 0.3604, 0.1442, 0.8103], ["O", "4f", 0.3844, 0.0762, 0.0834]], "relaxed_in": "r²SCAN+U (U = 1.7 eV on Mn)", "starting_structure": "a measured one from the Crystallography Open Database"}, "ground_state": {"method": "r²SCAN+U", "program": "dft", "energy_above_hull_meV_per_atom": 0, "magnetic_order": "antiferromagnetic"}, "notes_on_the_results": {"notes": ["The Born charges, as means over directions and each element's atoms, are 1.17 for Na, 3.25 for Mn, 3.66 for P and −1.59 for O. A line's dipole needn't follow from the mean Born charges, since their principal values run from 2.29 to 4.01 for Mn, from 2.66 to 4.54 for P and from −3.97 to −0.71 for O."]}, "run_times": {"this_property": ["r²SCAN+U finite-difference Γ-point phonons with their ground state (92 atoms, 12 k-points, spin-polarised): 87 min on 16 vCPUs (Intel Xeon).", "r²SCAN+U single point with Berry-phase polarisation, 74 runs (92 atoms, 36 k-points, spin-polarised): 56 s to 8.9 min each on 16 vCPUs, summing to 5.4 h.", "HSE06 single point (92 atoms, 4 k-points, spin-polarised): 2.2 h on 16 vCPUs (Intel Xeon).", "HSE06 DFPT permittivity and Born charges with their ground state (92 atoms, 4 k-points, further k-points of its own for the field's response, spin-polarised): 39 min on 32 vCPUs (Intel Xeon).", "Together these used 165 vCPU-hours."]}}